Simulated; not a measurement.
{"formula": "Pd4Au", "space_group": "Immm", "property": "Mössbauer parameters", "of": {"nucleus": "197Au"}, "method": {"name": "r²SCAN", "program": "dft", "known_error": "Those of linear gold(I) were 11 to 38% too small, and those of square-planar gold(III) up to 1.9 mm/s off, most of all where the measured one is near zero. These runs use the DFT code's usual PAW data, as the ground state did."}, "notes": ["The hyperfine field rests on the calculated magnetic order, leaves out its orbital and dipolar parts, which can be as large, and isn't given as a value. It has hardly been tested at this nucleus, and may be several times off.", "Spin–orbit coupling is left out, which can move the gradients at and beside Au. In our tests it moved some heavy elements' by next to nothing, and Bi's in Bi₂Se₃ by over half.", "The gradients are those of the magnetic state, whose order, uneven filling of the orbitals or slight distortion can give a site a gradient or an asymmetry that the structure's symmetry forbids."], "caution": "The crystal's structure or ground state is in some doubt; see the notes after the results.", "values": {"sites": {"Au": {"isomer_shift_mm_per_s": null, "quadrupole_splitting_mm_per_s": -0.13, "Vzz_1e21_V_per_m2": -1.16, "asymmetry": 0.66, "Vzz_axis": "along a (towards a neighbouring Au)", "contact_hyperfine_field_T": null}}}, "structure": {"cell": {"a": 2.804, "b": 3.929, "c": 14.032}, "sites": [["Pd", "4i", 0, 0, 0.2016], ["Pd", "4i", 0, 0, 0.3973], ["Au", "2a", 0, 0, 0]], "relaxed_in": "r²SCAN", "starting_structure": "a calculated one from the Alexandria database"}, "ground_state": {"method": "r²SCAN", "program": "dft", "energy_above_hull_meV_per_atom": 13, "magnetic_order": "ferromagnetic", "kind_of_order_is_decided_in_this_method": false}, "notes_on_the_results": {"notes": ["The parameters are for atoms at rest. Velocities are for the γ ray of 77.3 keV. The splitting has the sign of eQVzz, for the ground level's tabulated quadrupole moment Q of +547 mb (Stone, IAEA, INDC(NDS)-0833, 2021).", "At Au the isomer shift comes out as +0.76 mm/s.", "At Au, a coarser mesh of k-points changes the quadrupole splitting by 0.01 mm/s.", "At Au the calculation gives a contact hyperfine field of −19.0 T, counted as positive along the crystal's net spin moment.", "By Löwdin's projections in the DFT code, Au's d orbitals hold 9.72 electrons, and dxy + dx²−y² − (dxz + dyz)/2 − dz² is +0.01, with z along the axis of Vzz. These counts move charge from anions to cations, so they compare only between sites with like neighbours, and to about 0.03 electron. A positive imbalance makes Vzz more positive, but uneven p orbitals, which aren't counted, often outweigh it.", "The isomer shift is against a source in Pt, from the density at the nucleus by a straight line that is fitted to the measured shifts of 12 sites. It misses those by nearly a fifth of their range, so the shift isn't given as a value.", "The remaining notes are on the crystal's structure and ground state.", "The magnetic order is undecided, since the lowest states are too close to rank with confidence. DFT often gives a metal weak moments that the real one lacks, so this one's may not be real."]}, "run_times": {"this_property": ["r²SCAN single point with electric field gradients (5 atoms, 5,145 k-points, spin-polarised): 96 s on 16 vCPUs (Intel Xeon).", "r²SCAN single point with electric field gradients on a coarser k-mesh as a check (5 atoms, 2,688 k-points, spin-polarised): 3.3 min on 4 vCPUs (Intel Xeon).", "r²SCAN single point (5 atoms, 1,200 k-points, spin-polarised): 68 s on 4 vCPUs (AMD EPYC).", "Together these used 43 vCPU-minutes."]}}